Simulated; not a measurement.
{"formula": "NiC4O4·4H2O", "space_group": "C2/c", "property": "Bader charges", "method": {"name": "r²SCAN+U+rVV10 (U = 2.4 eV on Ni), with Bader's analysis of the density", "program": "our DFT code", "known_error": "In our tests on over 100 crystals, our DFT code's and VASP's mean charges of an element differed by 0.01 e in the median, and by about 0.3 e at most, in perchlorates, where our DFT code's match a calculation with all the electrons."}, "notes": ["A Bader charge is not an oxidation state: in a salt it's usually smaller, and in an alloy it also counts how the atoms share the space.", "Our own script averages the atoms' charges, and gives any maximum of the density on a bond between two like atoms of a non-metal or metalloid to those atoms.", "The remaining notes are on the crystal's structure and ground state.", "In our tests on oxides of divalent Mn or Ni, the gap in r²SCAN with a U was mostly too narrow, by up to 1.8 eV.", "r²SCAN+U+rVV10 can choose the wrong magnetic order, or give one to a crystal that really has none."], "caution": "The crystal's structure or ground state is in some doubt; see the notes after the results.", "values": {"mean_charges_e": {"Ni": 1.43, "H": 0.63, "C": 0.87, "O": -1.25}, "mean_basin_volumes_Å3": {"Ni": 8.8, "H": 1.8, "C": 7.2, "O": 16.4}}, "structure": {"cell": {"a": 8.693, "b": 13.301, "c": 6.556, "beta": 98.76}, "sites": [["Ni", "4c", 0.25, 0.25, 0], ["H", "8f", 0.0992, 0.2491, 0.616], ["H", "8f", 0.138, 0.1273, 0.2426], ["H", "8f", 0.1477, 0.0664, 0.0445], ["H", "8f", 0.2054, 0.1525, 0.6265], ["C", "8f", 0.0259, 0.4242, 0.9954], ["C", "8f", 0.1169, 0.4824, 0.5043], ["O", "8f", 0.0513, 0.3318, 0.9892], ["O", "8f", 0.1182, 0.133, 0.0932], ["O", "8f", 0.1888, 0.2156, 0.6962], ["O", "8f", 0.2572, 0.4598, 0.508]], "relaxed_in": "r²SCAN+U+rVV10 (U = 2.4 eV on Ni)", "starting_structure": "a measured one from the Crystallography Open Database"}, "ground_state": {"method": "r²SCAN+U+rVV10", "program": "our DFT code", "energy_above_hull_meV_per_atom": 147, "magnetic_order": "antiferromagnetic", "kind_of_order_is_decided_in_this_method": false}, "notes_on_the_results": {"notes": ["The basins leave out 2% of the cell, where the density is under 0.001 electrons per bohr³.", "The remaining notes are on the crystal's structure and ground state.", "The magnetic order is undecided, since the lowest states are too close to rank with confidence."]}, "run_times": {"this_property": ["Our DFT code, r²SCAN+U+rVV10 single point with Bader charges (42 atoms, 120 k-points, spin-polarised): 1.8 min on 16 vCPUs (AMD EPYC)."]}}